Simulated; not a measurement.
{"title": "CCl₄ breaking its C–Cl bond, on bare AlN(10-10)", "sort": "an etchant's dissociation", "process": "chemical etching, by neutral molecules or atoms in a vacuum, with no ions, light or solvent", "equation": "the surface + CCl₄(g) → CCl₃ (on 2 Al) + Cl (on 1 Al), where the CCl₃ is held only through its Cl, with no bond from its C to the surface", "notation": "A star marks an atom that is bound to the rest of the solid, a dot a dangling bond, and (g) one molecule or atom in the gas.", "surface": "bare AlN(10-10).", "molecules": ["CCl₄, carbon tetrachloride"], "series": [{"series": "A molecule breaks one of its bonds on a bare surface (the surface: bare AlN(10-10))", "what_changes": "the etchant", "here": "CCl₄"}, {"series": "A molecule breaks one of its bonds on a bare surface (the etchant: CCl₄)", "what_changes": "the surface and its site", "here": "bare AlN(10-10)"}], "method": {"slab": "The slab was cut from the bulk crystal, with 4 bilayers and a bare, relaxed back. The lowest 2 are held. For this record DFT relaxed all but the 48 held atoms of the slab's 96 (Al₄₈N₄₈), in a periodic cell of 10.56 by 9.95 Å at 118° (0.93 nm²) that is 27.5 Å high. The cell's sides and the held atoms' places were set beforehand, with our DFT code, another plane-wave PAW code.", "dft": "Plane-wave PAW DFT in VASP 6.6.1, with a cutoff of 500 eV, the Γ point alone, Gaussian smearing of 0.01 eV and a dipole correction. Each gas is one molecule in a box, at the same cutoff. The PAW datasets are VASP's Al, C_GW_new, Cl_h and N_GW_new, whose projectors are applied in real space on slabs. Structures were converged on r²SCAN+rVV10's own forces, to 0.03 eV/Å unless a doubt says otherwise, by our optimiser, in which a learned potential only chooses the next point. Each energy is then a single point from a fresh start, with its total moment held at a whole number. Where a closed shell on a slab had orbitals that polarise easily, or a narrow gap, a start with opposed moments was tried too, and a triplet if that won, if the gap was narrow or, in r²SCAN+rVV10, if one atom had filled and empty levels close together. A molecule with a small gap was tried at other total moments. Other methods began from r²SCAN+rVV10's moments, and on a slab kept an open shell's total. The lowest state is given, and that search can miss a lower one. The values in HSE06-D3(BJ), rev-vdW-DF2 and RPBE are such single points on r²SCAN+rVV10's structures, and not those methods' own minima or saddles. RPBE has no dispersion term, so can put a state that dispersion binds, as it does a large adsorbed molecule, far too high. Short launches in RPBE start each run, seed its spins, and print the charges of r²SCAN+rVV10's orbitals, which they then hold still. Their energies and forces, of which VASP can warn, aren't used. HSE06's exact exchange is on VASP's coarser grid (PRECFOCK = Fast), which by an estimate puts about 1% of such cases off by 0.02 to 0.05 eV, or over 10% of a small value.", "search": "Paths were searched with the potential PET-MAD (PET-MAD-S 1.6, learned from r²SCAN without spin), with D3(BJ) added. From 3 choices of reacting atoms it relaxed 94 poses with the bonds half made, tried to climb from 1 of them to saddles, and drove the bonds from 10 other starts, and found 8 paths, repeats included. 3 of the lowest paths were then tried in DFT. The record gives one that runs downhill from the gas if there is one, and otherwise the lowest, preferring those without side reactions. Each saddle has a negative curvature in DFT, and was followed down on both sides. A lower path, or another reaction altogether, may exist. Any barrier between the gas and the path's start wasn't searched for in DFT. Beside those counts, a second search from 20 new starts, with another learned potential, offered DFT two further paths. The lowest product was sought from poses of the whole gas, and then by 198 relaxations in another learned potential, with the fragments set down at random sites or as in like cases' products. DFT relaxed 1 of the forms that those searches gave. The times that are listed leave out those searches' runs on the potentials.", "zero_point_terms": "They are harmonic, from the vibrations of 11 atoms at and around the reacting bonds, with all the others held. DFT's are from central differences of 0.03 Å, which soften the turning of an X–H, so that a free H₂'s or HF's reads up to about 200i cm⁻¹. "}, "known_errors": ["This sort of step hasn't been checked against measurements. Where 17 saddles from the same search were set against experiments, mostly for small molecules on silicon and metals, r²SCAN+rVV10's energy from the gas was off by 0.38 eV on average (70% of their mean size), and too low in 16. These checks, and any counts of repeated searches, are from calculations in our DFT code, another code. The quickest 26 of 28 steps that were searched afresh in both codes had the same sort of outcome, though in one a search found only a part of the path. Their r²SCAN+rVV10 barriers and other energies differed by a mean 0.018 eV (under 2%), and by at most 0.05 eV but for two reaction energies (0.13 and 0.28 eV), whose searches probably found different products. The other 2 weren't compared.", "In a random 44 steps with a whole barrier, a harder search from another seed moved that by a mean 0.04 eV (3%), and lowered no highest saddle by over 0.05 eV, but in two it found only a barrier 0.3 or 0.5 eV (5 or 48%) higher. Of eight with a partial or stray path, it lowered one by 1.05 eV (75% of those barriers' mean). Of 11 with no barrier, it gave a saddle in one. ", "Energies are electronic ones, extrapolated to no smearing, with no zero-point, thermal or entropy terms and no spin–orbit coupling. They hold for this slab and coverage, and the slab's size wasn't varied for this case.", "The usual search tries only some starts, at nearby pairs of sites, so for a dissociation it can miss a much easier route, such as an attack from another side or by a farther atom."], "doubts": ["Some of these results are doubtful; see the notes after them."], "reacting_bonds": {"mechanism_searched": "One C–Cl bond parts. The halves were drawn towards open atoms of the surface, but are free to end anywhere, or to part further.", "site_and_mechanism": "with Cl drawn to Al and C to N", "bonds_to_break": ["Cl98–C97"], "pairs_that_the_search_drew_together": ["Al85–Cl98", "N91–C97"]}, "outcome": "One saddle was found on the path. The lowest product found in which three of the gas's bonds have parted is CCl (on 1 N) + 3 Cl (each on 1 Al). The lowest product found with just one bond parted has a fragment upside down or unbound. Bound through its central atom, that fragment parted further as DFT relaxed it. ", "values": [{"quantity": "barrier", "definition": "The energy of the saddle less that of the path's start.", "eV": {"r²SCAN+rVV10": 0.26, "HSE06-D3(BJ)": 0.53, "rev-vdW-DF2": 0.24, "RPBE": 0.26}, "agreement": "The slab's 3 methods with dispersion span 0.29 eV, or 112% of r²SCAN+rVV10's value.", "zero_point_term_to_add_eV": {"r²SCAN+rVV10": -0.02}}, {"quantity": "saddle's energy from the gas", "definition": "The energy of the saddle less that of the reactants apart. It's negative where the saddle lies below the gas's level.", "eV": {"r²SCAN+rVV10": -0.7, "HSE06-D3(BJ)": -0.49, "rev-vdW-DF2": -0.68, "RPBE": 0.19}, "agreement": "The slab's 3 methods with dispersion agree on the sign, and span 0.21 eV, or 30% of r²SCAN+rVV10's value. RPBE, without dispersion, has the opposite sign to r²SCAN+rVV10.", "zero_point_term_to_add_eV": {"r²SCAN+rVV10": -0.01}}, {"quantity": "reverse barrier", "definition": "The energy of the saddle less that of the path's end.", "eV": {"r²SCAN+rVV10": 0.75, "HSE06-D3(BJ)": 0.94, "rev-vdW-DF2": 0.25, "RPBE": 0.23}, "agreement": "The slab's 3 methods with dispersion span 0.69 eV, or 92% of r²SCAN+rVV10's value.", "zero_point_term_to_add_eV": {"r²SCAN+rVV10": 0.0}}, {"quantity": "adsorption energy", "definition": "The energy of the path's start less that of the reactants apart. It's negative where the gas binds, before it reacts. Only places near the reacting sites were searched.", "eV": {"r²SCAN+rVV10": -0.97, "HSE06-D3(BJ)": -1.02, "rev-vdW-DF2": -0.91, "RPBE": -0.07}, "agreement": "The slab's 3 methods with dispersion agree on the sign, and span 0.11 eV, or 11% of r²SCAN+rVV10's value. RPBE, without dispersion, has the same sign as r²SCAN+rVV10.", "zero_point_term_to_add_eV": {"r²SCAN+rVV10": 0.01}}, {"quantity": "reaction energy", "definition": "The energy of the path's end less that of the reactants apart. It's negative where the step releases energy. The product is the minimum in which this path ends, and may not be the lowest.", "eV": {"r²SCAN+rVV10": -1.45, "HSE06-D3(BJ)": -1.43, "rev-vdW-DF2": -0.92, "RPBE": -0.05}, "agreement": "The slab's 3 methods with dispersion agree on the sign, and span 0.53 eV, or 37% of r²SCAN+rVV10's value. RPBE, without dispersion, has the same sign as r²SCAN+rVV10.", "zero_point_term_to_add_eV": {"r²SCAN+rVV10": -0.01}}, {"quantity": "reaction energy to the lowest product found", "definition": "The energy of a further splitting, to the lowest product of a separate search over sites and conformers, which a learned potential proposed and DFT relaxed. No path to that product was calculated. This case's series take this value. In it C97 is bonded to N91 and Cl101; Cl98 is bonded to Al89; Cl99 is bonded to Al86; Cl100 is bonded to Al85. The lowest product also has Al85–N92 formed, and Al85–N91 parted, which its energy includes.", "eV": {"r²SCAN+rVV10": -5.68, "HSE06-D3(BJ)": -5.68, "rev-vdW-DF2": -5.15, "RPBE": -4.16}, "agreement": "The slab's 3 methods with dispersion agree on the sign, and span 0.53 eV, or 9% of r²SCAN+rVV10's value. RPBE, without dispersion, has the same sign as r²SCAN+rVV10."}], "rate_constants": {"about": "log₁₀ of rates in s⁻¹ over one saddle at one site, by harmonic transition-state theory. Each takes its method's energies, and r²SCAN+rVV10's quantum vibrations of the atoms that the zero-point terms cover, with those under 50 cm⁻¹ raised to that. The spread is that of the methods with dispersion. It isn't the whole error, since tunnelling, other paths, anharmonic motion and the other atoms' entropy are left out. None is given where a barrier is too low for the theory, or from a molecule that the method binds by under 3kT. They haven't been checked against measurements, and aren't rates of growth or etching.", "tables": [{"of": "From the path's start over the saddle. The molecule can desorb instead, so this doesn't rank gases by how readily they react.", "rates": [{"celsius": 25, "log10_per_second": {"r²SCAN+rVV10": 8.6, "HSE06-D3(BJ)": 4.1, "rev-vdW-DF2": 9.0, "RPBE": null}, "spread_in_decades": 4.9}, {"celsius": 250, "log10_per_second": {"r²SCAN+rVV10": 10.5, "HSE06-D3(BJ)": 7.9, "rev-vdW-DF2": 10.7, "RPBE": null}, "spread_in_decades": 2.8}, {"celsius": 600, "log10_per_second": {"r²SCAN+rVV10": 11.5, "HSE06-D3(BJ)": 10.0, "rev-vdW-DF2": 11.6, "RPBE": null}, "spread_in_decades": 1.6}]}, {"of": "Backwards from the path's end over the saddle.", "rates": [{"celsius": 25, "log10_per_second": {"r²SCAN+rVV10": -0.5, "HSE06-D3(BJ)": -3.8, "rev-vdW-DF2": 8.0, "RPBE": 8.2}, "spread_in_decades": 11.8}, {"celsius": 250, "log10_per_second": {"r²SCAN+rVV10": 5.0, "HSE06-D3(BJ)": 3.1, "rev-vdW-DF2": 9.8, "RPBE": 9.9}, "spread_in_decades": 6.7}, {"celsius": 600, "log10_per_second": {"r²SCAN+rVV10": 7.9, "HSE06-D3(BJ)": 6.8, "rev-vdW-DF2": 10.8, "RPBE": 10.9}, "spread_in_decades": 4.0}]}]}, "states": {"about": "All of these are r²SCAN+rVV10's, unless a key names another method. An atom's number is its place in the cell, and a bonded neighbour is any atom within about 1.3 times the sum of the covalent radii, which at a saddle can be a mere contact. Energies count from the surface before the step, with any arriving gas far away. An imaginary wavenumber is from DFT's curvature along a direction that the optimiser's model gave, so its size is roughly a lower limit. An atom's moment is that within its Voronoi cell. A slab's gap and edges are those of the whole thin slab at its k-points, surface states and underside included, so they aren't the material's own. Where a molecule has no bound empty level, its LUMO is a state of its box. The dipole is the whole cell's, and is positive where its positive end is on top. Bader's charges are from VASP's smooth valence density, in basins that critic2 found, and in tests lay up to 0.23 e from those of our DFT code (about 6% of Si's, and 10% of H's). ", "in_order": [{"state": "the surface before the step", "is": "a minimum", "bonded_neighbours_Å": {"Al85": "N91 1.76, N79 1.83, N81 1.83", "N91": "Al85 1.76, Al76 1.82, Al74 1.83"}, "bader_charges_e": {"Al85": 2.33, "N91": -2.32}, "gap_eV": {"r²SCAN+rVV10": 3.12, "HSE06-D3(BJ)": 3.89}, "band_edges_from_the_vacuum_eV": {"r²SCAN+rVV10": {"highest_filled": -5.84, "lowest_empty": -2.73}, "HSE06-D3(BJ)": {"highest_filled": -6.34, "lowest_empty": -2.45}}, "dipole_e_Å": -0.01}, {"state": "the arriving gas", "is": "a molecule of CCl₄", "lengths_Å": {"Cl98–C97": 1.77}, "bonded_neighbours_Å": {"C97": "Cl101 1.77, Cl100 1.77, Cl98 1.77, Cl99 1.77", "Cl98": "C97 1.77"}, "bader_charges_e": {"C97": 0.5, "Cl98": -0.12}, "homo_lumo_gap_eV": {"r²SCAN+rVV10": 5.34, "HSE06-D3(BJ)": 6.58}}, {"state": "the path's start", "is": "a minimum", "energy_eV": -0.97, "lengths_Å": {"Cl98–C97": 1.88, "Al85–Cl98": 2.48, "N91–C97": 3.71}, "bonded_neighbours_Å": {"Al85": "N91 1.78, N81 1.86, N79 1.86, Cl98 2.48", "N91": "Al85 1.78, Al76 1.82, Al74 1.82", "C97": "Cl100 1.75, Cl99 1.75, Cl101 1.76, Cl98 1.88", "Cl98": "C97 1.88, Al85 2.48"}, "bader_charges_e": {"Al85": 2.38, "N91": -2.32, "C97": 0.45, "Cl98": -0.27, "sum over the atoms from the gas": -0.15}, "gap_eV": {"r²SCAN+rVV10": 2.48, "HSE06-D3(BJ)": 3.48}, "dipole_e_Å": 0.18}, {"state": "the saddle", "is": "a saddle", "energy_eV": -0.7, "lengths_Å": {"Cl98–C97": 2.45, "Al85–Cl98": 2.25, "N91–C97": 3.46}, "bonded_neighbours_Å": {"Al85": "N91 1.80, N79 1.88, N81 1.88, Cl98 2.25", "N91": "Al85 1.80, Al76 1.82, Al74 1.82", "C97": "Cl99 1.68, Cl100 1.69, Cl101 1.70", "Cl98": "Al85 2.25"}, "bader_charges_e": {"Al85": 2.4, "N91": -2.22, "C97": 0.41, "Cl98": -0.62, "sum over the atoms from the gas": -0.31}, "moments_muB": {"cell": 0.0, "C97": 0.17, "N91": -0.12}, "gap_eV": {"r²SCAN+rVV10": 0.45, "HSE06-D3(BJ)": 1.08}, "dipole_e_Å": 0.36}, {"state": "the path's end", "is": "a minimum", "energy_eV": -1.45, "lengths_Å": {"Cl98–C97": 4.74, "Al85–Cl98": 2.15, "N91–C97": 4.54}, "bonded_neighbours_Å": {"Al85": "N79 1.87, N81 1.87, N91 1.88, Cl98 2.15", "N91": "Al76 1.86, Al74 1.86, Al85 1.88", "C97": "Cl101 1.67, Cl99 1.73, Cl100 1.74", "Cl98": "Al85 2.15"}, "bader_charges_e": {"Al85": 2.41, "N91": -1.72, "C97": 0.33, "Cl98": -0.82, "sum over the atoms from the gas": -0.88}, "moments_muB": {"cell": 0.0, "N91": -0.83, "C97": 0.66, "Cl101": 0.13}, "gap_eV": {"r²SCAN+rVV10": 0.94, "HSE06-D3(BJ)": 1.92}, "dipole_e_Å": 0.17, "other_bonds_since_the_reactants": "Al86–Cl100 and Al89–Cl99 formed"}]}, "structures": {"about": "Positions in Å of the reacting groups and the atoms that hold them, with the vacuum along +z. The minima and saddles are r²SCAN+rVV10's. The slab is periodic in its plane, so two bonded atoms may be printed a cell apart.", "the path's start": "Al74 -4.66 8.75 14.09; Al76 -1.94 10.21 14.09; N79 -3.23 6.05 14.00; N81 -0.49 7.51 14.00; Al85 -2.19 7.39 14.75; Al86 -4.55 11.82 14.65; Al89 -7.29 10.35 14.64; N91 -3.02 8.96 14.85; C97 -2.22 7.47 18.15; Cl98 -1.58 6.25 16.86; Cl99 -3.95 7.63 17.93; Cl100 -1.39 8.99 17.92; Cl101 -1.84 6.77 19.72", "the saddle": "Al74 -4.67 8.75 14.06; Al76 -1.93 10.21 14.07; N79 -3.22 6.06 14.01; N81 -0.50 7.51 14.01; Al85 -2.18 7.38 14.83; Al86 -4.54 11.80 14.63; Al89 -7.29 10.36 14.63; N91 -3.03 8.97 14.80; C97 -2.87 8.60 18.24; Cl98 -1.86 6.76 16.97; Cl99 -4.46 8.54 17.69; Cl100 -1.93 9.90 17.73; Cl101 -2.56 7.97 19.79", "the path's end": "Al74 -4.75 8.74 14.02; Al76 -1.88 10.27 14.02; N79 -3.22 6.05 14.00; N81 -0.50 7.51 14.01; Al85 -2.13 7.28 14.90; Al86 -4.55 11.82 14.68; Al89 -7.29 10.35 14.72; N91 -3.00 8.92 14.63; C97 -5.86 11.23 17.30; Cl98 -2.05 7.11 17.04; Cl99 -6.78 9.77 17.20; Cl100 -4.15 10.99 17.11; Cl101 -6.39 12.47 18.29"}, "notes_on_the_results": {"doubts": ["The lowest product is bonded to its own periodic image, in a chain along the surface. "]}, "run_times": ["search for the step's paths with the learned potential PET-MAD and D3(BJ) (101 atoms): 3,078 s on 16 vCPUs (AMD EPYC).", "starts for a second search with the learned potential PET-MAD and D3(BJ) (101 atoms): 389 s on 8 vCPUs (AMD EPYC).", "searches for saddles and their ends with a learned potential, and not DFT (101 atoms): 141 s on one shared H100.", "single points on a second search's paths with the learned potential PET-MAD and D3(BJ) (101 atoms): 74 s on 4 vCPUs (AMD EPYC).", "r²SCAN+rVV10 relaxation in VASP, with the learned potential PET-MAD choosing the steps, 4 runs (96 to 101 atoms): 141 to 713 s each on 32 vCPUs (AMD EPYC, Intel Xeon).", "r²SCAN+rVV10 single point in VASP, after a rough start in RPBE, 10 runs (96 to 101 atoms): 150 to 3,525 s each on 32 vCPUs (AMD EPYC, Intel Xeon).", "r²SCAN+rVV10 relaxation of a molecule in VASP, with the learned potential PET-MAD choosing the steps (5 atoms): 135 s on 8 vCPUs (AMD EPYC).", "r²SCAN+rVV10 single point of a molecule in VASP, after a rough start in RPBE (5 atoms): 155 s on 8 vCPUs (AMD EPYC).", "r²SCAN+rVV10 search for saddles and their ends in VASP, with the learned potential PET-MAD choosing the steps, 2 runs (101 atoms): 8,572 to 87,216 s each on 32 vCPUs (AMD EPYC, Intel Xeon).", "rev-vdW-DF2 single point in VASP, after a rough start in RPBE, 5 runs (96 to 101 atoms): 111 to 689 s each on 16 vCPUs (AMD EPYC, Intel Xeon).", "RPBE single point in VASP, after a rough start in RPBE, 5 runs (96 to 101 atoms): 87 to 504 s each on 16 vCPUs (Intel Xeon).", "HSE06-D3(BJ) single point in VASP, after a rough start in RPBE, 5 runs (96 to 101 atoms): 239 to 5,716 s each on 32 vCPUs (AMD EPYC, Intel Xeon).", "rev-vdW-DF2 single point of a molecule in VASP, after a rough start in RPBE (5 atoms): 35 s on 8 vCPUs (AMD EPYC).", "RPBE single point of a molecule in VASP, after a rough start in RPBE (5 atoms): 22 s on 8 vCPUs (AMD EPYC).", "HSE06-D3(BJ) single point of a molecule in VASP, after a rough start in RPBE (5 atoms): 29 s on 8 vCPUs (AMD EPYC).", "r²SCAN+rVV10 force constants by finite differences in VASP, 4 runs (96 to 101 atoms): 2,189 to 4,558 s each on 32 vCPUs (Intel Xeon).", "r²SCAN+rVV10 force constants by finite differences in VASP (5 atoms): 765 s on 8 vCPUs (AMD EPYC)."]}